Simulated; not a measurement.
{"formula": "GaAs", "space_group": "F-43m", "property": "sound speeds, the Debye temperature, and rough estimates of the thermal conductivity", "method": {"name": "Christoffel's equation for sound, starting from the crystal as relaxed in RPBE", "program": "dft", "run_in": "RPBE", "by_quantity": ["Debye temperature, longitudinal speed of sound, transverse speed of sound: RPBE, from the elastic constants"], "in_general": "The elastic constants, from strained cells in the ground state's own method, give the speeds and the Debye temperature. Cahill's model gives the conductivity of a glass, and Slack's formula a rough one for the crystal, with no scattering calculated and the anharmonicity guessed from Poisson's ratio. In our test on 51 measured crystals, with r²SCAN's elastic constants, Slack's was typically off by a factor of 2.6, either way. The ground state's own program gives the stresses. Our own scripts fit the elastic constants to them, and apply the published formulas."}, "structure": {"cell": {"a": 5.805}, "sites": [["Ga", "4a", 0, 0, 0], ["As", "4c", 0.25, 0.25, 0.25]], "relaxed_in": "RPBE", "starting_structure": "a measured one from the Crystallography Open Database"}, "values": {"longitudinal_sound_speed_of_a_polycrystal_in_km/s": 4.67, "shear_sound_speed_of_a_polycrystal_in_km/s": 2.82, "Debye_mean_of_the_sound_speeds_in_km/s": 3.1, "highest_sound_speed_in_any_direction_in_km/s": 4.95, "lowest_sound_speed_in_any_direction_in_km/s": 2.39, "acoustic_impedance_of_a_polycrystal_in_MRayl": 22.9, "Debye_temperature_from_the_elastic_constants_in_K": 318, "least_lattice_thermal_conductivity_at_300_K_by_Cahill's_model_in_W/(m_K)": 0.64, "lattice_thermal_conductivity_at_300_K_by_Slack's_formula_in_W/(m_K)": null}, "notes_on_the_results": {"notes": ["Sound, from the elastic constants by the DFT code's RPBE: in a polycrystal 4.67 km/s lengthwise and 2.82 in shear, from a bulk modulus of 55.2 GPa, a shear modulus of 39.0 GPa and a density of 4.91 g/cm³. Its acoustic impedance is 22.9 MRayl.", "The three waves' speeds in km/s are 4.34, 3.15 and 3.15 along a. Over all directions they range from 2.39 to 4.95.", "Debye temperature: 318 K, from a mean speed of 3.10 km/s, which is over the single crystal's directions and weights the slowest waves most.", "Cahill's model gives 0.64 W/(m K) at 300 K for the conductivity that its lattice would have as a glass, which is roughly the least that it could have.", "In RPBE it is a metal, whose electrons carry and scatter heat, so Slack's estimate is left out."]}, "run_times": {"this_calculation": ["RPBE relaxation in a fixed cell for the elastic constants, 2 runs (2 atoms, 20×20×20 k-mesh, 3 steps): 17 to 42 s each on 16 vCPUs (Intel Xeon)."]}}